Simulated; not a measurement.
{"material": "amorphous Hf₀.₆Zr₀.₄O₂ on GaAs", "family": "amorphous insulators on silicon, germanium and other cubic channels", "design": {"channel": "GaAs", "host": "Hf", "guest": "Zr", "share": 0.4, "nitrogen": 0}, "what": "one periodic stack of amorphous Hf₀.₆Zr₀.₄O₂ and GaAs(001), with two interfaces", "formula": "Ga48Hf25Zr17As40O96", "method": "A stack is periodic, with two abrupt interfaces on GaAs(001), and has no native oxide, interlayer, hydrogen or fixed charge. Both of the channel's faces end in Ga. The insulator has just enough extra anions to take the electrons of the faces' cut bonds. The insulator was melted and quenched between the faces by the learned potential PET-MAD, with every mass set to 25 u, under restraints that keep the channel whole, its back bonds free of anions, the anions apart and the film unpolarised. Then r²SCAN relaxed it for up to about eight steps at one k-point, with the channel's inner planes held, and lined up the two sides by the potentials at their atoms. The insulator's edges are medians over 6 cells of the glass alone, which PET-MAD quenched and r²SCAN relaxed. They are from PBE0 with 1/ε∞ of exact exchange, in one snapshot of PET-MAD's zero-point and 300 K vibrations. The channel's edges are HSE06's at r²SCAN's lattice, with the valence edge raised as spin–orbit coupling raises r²SCAN's. The code is our DFT code, but for the channel's lattice and spin–orbit shift and the glass's ε∞, which are VASP's.", "check_against_measurements": {"summary": "This method failed its check, against internal photoemission from one group on 12 channels and photoemission from seven groups on silicon. Between channels, a change in the insulator's conduction edge over the channel's valence edge was 0.68 eV off (root mean square), where 0.5 was allowed and predicting no change gives 0.70. A change of insulator was 0.69 eV off for electrons, against 0.64, and 0.87 for holes, against 0.92. Without silica, both were about twice as far off as predicting no change. Against internal photoemission, the conduction edges of insulators other than silica lay 0.5 eV too low on silicon, on average, and 0.5 eV too high on germanium. Barriers for holes were 0.7 eV too high on average, and Al₂O₃'s and HfO₂'s on silicon 0.9 to 2.3 eV too high. Nine of the alloy channels weren't compared, SiGe among them. The channel's gap, which the barrier for electrons subtracts, is unchecked, as are the density, the permittivity and the bonds.", "properties": {}}, "caveats": ["The potential feels no long-range field, and it sets where the ions near the interface end up, and so the interface's dipole. Melting eight pairs again in r²SCAN moved their mean barriers by up to 0.7 eV, and the standard errors leave that out.", "A stack has a gap if r²SCAN gives it over 0.3 eV at its one k-point. The others are averaged in, and the mean is unsound if they are the majority.", "By our own rule, a cell is partly crystallised if its cations' strongest Bragg peak is over half a perfect crystal's. Glassy ones have 0.15 to 0.4 of it, and some lie between.", "The hybrid's gaps of these glasses can miss those of real films by about 2 eV either way. Silica's is 9.9 eV against a measured 8.9 (Afanas'ev and Stesmans, 2000)."], "this_stack": {"electron_barrier_ev": 1.643, "hole_barrier_ev": 2.923, "r2scan_gap_at_one_k_point_ev": 1.822}, "mean_of_all_stacks": {"electron_barrier_ev": 1.793, "hole_barrier_ev": 2.772, "percent_with_a_gap": 100.0}, "partly_crystallised": false, "strongest_bragg_peak_of_the_cations": 0.371, "mean_atom_of_the_channel_faces": {"bonds_to_insulator_anions": 2.062, "bonds_to_insulator_cations": 0.062, "bonds_along_the_face": 0.0, "share_with_under_four_bonds": 0.062}, "largest_force_left_ev_angstrom": 0.222, "quench_ps": 13.8, "structure_from_learned_potential": {"lattice_angstrom": [[11.336, 0.0, 0.0], [0.0, 11.336, 0.0], [0.0, 0.0, 30.236]], "sites_fractional": [["Ga", 0.031, 0.0271, 0.4823], ["Ga", 0.2586, 0.2406, 0.466], ["Ga", 0.9812, 0.5027, 0.4712], ["Ga", 0.2611, 0.7585, 0.4686], ["Ga", 0.4621, 0.9842, 0.4696], ["Ga", 0.7688, 0.2855, 0.4637], ["Ga", 0.5326, 0.5439, 0.4754], ["Ga", 0.732, 0.7503, 0.462], ["As", 0.1298, 0.3858, 0.4273], ["As", 0.3741, 0.1222, 0.4171], ["As", 0.1172, 0.8776, 0.4256], ["As", 0.3841, 0.6295, 0.4237], ["As", 0.6206, 0.3916, 0.4232], ["As", 0.8831, 0.1279, 0.4264], ["As", 0.6131, 0.8863, 0.4216], ["As", 0.8728, 0.6298, 0.4203], ["Ga", 0.0035, 0.2535, 0.3777], ["Ga", 0.2427, 0.9944, 0.3746], ["Ga", 0.0022, 0.7535, 0.3753], ["Ga", 0.253, 0.5032, 0.3769], ["Ga", 0.503, 0.254, 0.3749], ["Ga", 0.7538, 0.0073, 0.3772], ["Ga", 0.5006, 0.7541, 0.3742], ["Ga", 0.751, 0.5023, 0.3739], ["As", 0.125, 0.125, 0.3281], ["As", 0.375, 0.375, 0.3281], ["As", 0.125, 0.625, 0.3281], ["As", 0.375, 0.875, 0.3281], ["As", 0.625, 0.125, 0.3281], ["As", 0.875, 0.375, 0.3281], ["As", 0.625, 0.625, 0.3281], ["As", 0.875, 0.875, 0.3281], ["Ga", 0.0, 0.0, 0.2812], ["Ga", 0.25, 0.25, 0.2812], ["Ga", 0.0, 0.5, 0.2812], ["Ga", 0.25, 0.75, 0.2812], ["Ga", 0.5, 0.0, 0.2812], ["Ga", 0.75, 0.25, 0.2812], ["Ga", 0.5, 0.5, 0.2812], ["Ga", 0.75, 0.75, 0.2812], ["As", 0.125, 0.375, 0.2343], ["As", 0.375, 0.125, 0.2343], ["As", 0.125, 0.875, 0.2343], ["As", 0.375, 0.625, 0.2343], ["As", 0.625, 0.375, 0.2343], ["As", 0.875, 0.125, 0.2343], ["As", 0.625, 0.875, 0.2343], ["As", 0.875, 0.625, 0.2343], ["Ga", 0.0, 0.25, 0.1875], ["Ga", 0.25, 0.0, 0.1875], ["Ga", 0.0, 0.75, 0.1875], ["Ga", 0.25, 0.5, 0.1875], ["Ga", 0.5, 0.25, 0.1875], ["Ga", 0.75, 0.0, 0.1875], ["Ga", 0.5, 0.75, 0.1875], ["Ga", 0.75, 0.5, 0.1875], ["As", 0.125, 0.125, 0.1406], ["As", 0.375, 0.375, 0.1406], ["As", 0.125, 0.625, 0.1406], ["As", 0.375, 0.875, 0.1406], ["As", 0.625, 0.125, 0.1406], ["As", 0.875, 0.375, 0.1406], ["As", 0.625, 0.625, 0.1406], ["As", 0.875, 0.875, 0.1406], ["Ga", 0.0054, 0.9977, 0.0914], ["Ga", 0.2474, 0.2514, 0.0893], ["Ga", 0.0011, 0.4935, 0.0918], ["Ga", 0.2552, 0.7461, 0.0964], ["Ga", 0.5027, 0.0017, 0.0936], ["Ga", 0.7554, 0.2477, 0.0922], ["Ga", 0.5051, 0.4912, 0.0936], ["Ga", 0.7567, 0.7461, 0.0932], ["As", 0.1065, 0.3634, 0.0402], ["As", 0.3888, 0.1261, 0.042], ["As", 0.1449, 0.8722, 0.0478], ["As", 0.3745, 0.6173, 0.0502], ["As", 0.6333, 0.3717, 0.0432], ["As", 0.8729, 0.1161, 0.0425], ["As", 0.6341, 0.877, 0.0493], ["As", 0.8788, 0.621, 0.0437], ["Ga", 0.9536, 0.2351, 0.9829], ["Ga", 0.2976, 0.9647, 0.0004], ["Ga", 0.0302, 0.7355, 0.0042], ["Ga", 0.2265, 0.5134, 0.0057], ["Ga", 0.5498, 0.212, 0.9946], ["Ga", 0.7414, 0.9989, 0.9942], ["Ga", 0.5043, 0.7485, 0.0101], ["Ga", 0.7244, 0.5279, 0.9955], ["O", 0.5513, 0.349, 0.602], ["Zr", 0.264, 0.3862, 0.6533], ["O", 0.0705, 0.1669, 0.9527], ["O", 0.6416, 0.6491, 0.4999], ["O", 0.2596, 0.7704, 0.8986], ["O", 0.2849, 0.2704, 0.8935], ["O", 0.7972, 0.9799, 0.5868], ["O", 0.6165, 0.6558, 0.9799], ["Hf", 0.0544, 0.6483, 0.7844], ["O", 0.2263, 0.2273, 0.7025], ["O", 0.7957, 0.5588, 0.6646], ["Zr", 0.9617, 0.5255, 0.6798], ["O", 0.1736, 0.9742, 0.6832], ["O", 0.2911, 0.4808, 0.9503], ["O", 0.3807, 0.7704, 0.5924], ["Zr", 0.4102, 0.3862, 0.9138], ["O", 0.0436, 0.6745, 0.6565], ["Zr", 0.1547, 0.0476, 0.7438], ["O", 0.6695, 0.0603, 0.6693], ["O", 0.8172, 0.4149, 0.8572], ["O", 0.2702, 0.0004, 0.8596], ["O", 0.9065, 0.591, 0.8205], ["O", 0.3904, 0.6781, 0.7007], ["O", 0.4379, 0.1523, 0.6659], ["O", 0.9638, 0.8343, 0.9662], ["Hf", 0.1769, 0.3604, 0.8456], ["O", 0.8069, 0.9242, 0.8528], ["O", 0.756, 0.5334, 0.5756], ["O", 0.0089, 0.808, 0.8125], ["Hf", 0.7577, 0.917, 0.6476], ["O", 0.0947, 0.4638, 0.7917], ["Hf", 0.3924, 0.8979, 0.9086], ["O", 0.5073, 0.0815, 0.5134], ["O", 0.4818, 0.5683, 0.9048], ["O", 0.7832, 0.9492, 0.9374], ["O", 0.779, 0.0562, 0.7708], ["O", 0.609, 0.1415, 0.5902], ["Zr", 0.2828, 0.0741, 0.6433], ["O", 0.4124, 0.8494, 0.9751], ["O", 0.088, 0.216, 0.8543], ["O", 0.2311, 0.9152, 0.785], ["O", 0.7, 0.1729, 0.8667], ["O", 0.1017, 0.9205, 0.5265], ["O", 0.8351, 0.2875, 0.947], ["O", 0.6827, 0.5468, 0.7551], ["O", 0.2352, 0.694, 0.5298], ["O", 0.2496, 0.3, 0.786], ["O", 0.8729, 0.3879, 0.4934], ["O", 0.4818, 0.0381, 0.889], ["Hf", 0.1019, 0.3291, 0.7438], ["Hf", 0.1641, 0.8487, 0.8471], ["O", 0.063, 0.3224, 0.5555], ["O", 0.0558, 0.9555, 0.8841], ["Hf", 0.9859, 0.9506, 0.5796], ["O", 0.2159, 0.6886, 0.8125], ["O", 0.2714, 0.2481, 0.613], ["Hf", 0.6434, 0.4956, 0.6286], ["O", 0.5978, 0.6236, 0.6803], ["O", 0.4101, 0.834, 0.8385], ["Zr", 0.0609, 0.6551, 0.5865], ["Zr", 0.1584, 0.1146, 0.9019], ["O", 0.6202, 0.6394, 0.8427], ["O", 0.2515, 0.5189, 0.6059], ["Hf", 0.6324, 0.6601, 0.9119], ["O", 0.4749, 0.4132, 0.7777], ["Zr", 0.6553, 0.1642, 0.7954], ["Hf", 0.908, 0.5551, 0.8837], ["O", 0.3529, 0.8797, 0.4962], ["O", 0.4673, 0.1793, 0.8079], ["O", 0.5935, 0.9793, 0.8206], ["O", 0.5782, 0.8283, 0.898], ["Hf", 0.9167, 0.8508, 0.9055], ["Hf", 0.3959, 0.2553, 0.7497], ["O", 0.9444, 0.953, 0.6453], ["Hf", 0.7434, 0.6861, 0.7153], ["O", 0.9884, 0.5003, 0.6121], ["O", 0.0062, 0.9362, 0.7417], ["Hf", 0.4891, 0.7554, 0.6495], ["O", 0.7284, 0.7925, 0.7726], ["O", 0.811, 0.7012, 0.8998], ["Zr", 0.6592, 0.0094, 0.8913], ["Hf", 0.4828, 0.5203, 0.8343], ["O", 0.1309, 0.827, 0.6026], ["Hf", 0.7733, 0.1399, 0.5598], ["O", 0.4661, 0.8844, 0.7595], ["O", 0.6289, 0.0922, 0.9656], ["O", 0.9281, 0.0762, 0.5306], ["O", 0.2739, 0.0076, 0.943], ["O", 0.3899, 0.4066, 0.6989], ["O", 0.6629, 0.7883, 0.6094], ["Hf", 0.3659, 0.598, 0.5668], ["Zr", 0.3143, 0.7571, 0.7593], ["O", 0.6813, 0.2411, 0.5147], ["Zr", 0.5111, 0.2312, 0.5433], ["O", 0.0442, 0.1725, 0.7587], ["O", 0.349, 0.0754, 0.7481], ["O", 0.7417, 0.5052, 0.9327], ["Hf", 0.7513, 0.7118, 0.559], ["O", 0.4085, 0.9255, 0.6627], ["O", 0.5473, 0.3114, 0.9455], ["O", 0.1322, 0.6279, 0.9744], ["O", 0.9161, 0.7567, 0.5819], ["O", 0.3318, 0.2598, 0.5227], ["O", 0.6161, 0.8459, 0.6902], ["Zr", 0.8214, 0.4562, 0.782], ["Hf", 0.262, 0.8754, 0.5577], ["Zr", 0.5748, 0.7975, 0.8139], ["O", 0.4447, 0.497, 0.5228], ["O", 0.0769, 0.4759, 0.8868], ["O", 0.1492, 0.728, 0.7325], ["O", 0.7321, 0.3129, 0.7846], ["O", 0.5047, 0.5958, 0.6093], ["O", 0.1035, 0.0803, 0.5996], ["Hf", 0.5165, 0.9991, 0.7072], ["O", 0.3194, 0.0294, 0.581], ["Hf", 0.7137, 0.3288, 0.9023], ["O", 0.6229, 0.3841, 0.6812], ["Zr", 0.038, 0.8406, 0.6844], ["O", 0.5539, 0.3831, 0.8655], ["Hf", 0.5924, 0.2247, 0.653], ["Zr", 0.8584, 0.9119, 0.7881], ["Zr", 0.1935, 0.607, 0.9098], ["O", 0.8263, 0.2756, 0.5935], ["O", 0.5639, 0.1721, 0.7322], ["O", 0.8489, 0.8107, 0.6908], ["Zr", 0.9118, 0.4108, 0.5619], ["Hf", 0.1745, 0.1966, 0.5574], ["O", 0.315, 0.4867, 0.8591], ["O", 0.149, 0.1393, 0.493], ["O", 0.9302, 0.3958, 0.7316], ["O", 0.7976, 0.8168, 0.5105], ["Hf", 0.4037, 0.0117, 0.8129], ["O", 0.1236, 0.4337, 0.6872], ["O", 0.4609, 0.6466, 0.7804], ["O", 0.0413, 0.6998, 0.8898], ["O", 0.0004, 0.5628, 0.5288], ["Hf", 0.5041, 0.5289, 0.7271], ["O", 0.917, 0.6274, 0.7367]]}, "structure_after_r2scan": {"lattice_angstrom": [[11.336, 0.0, 0.0], [0.0, 11.336, 0.0], [0.0, 0.0, 30.236]], "sites_fractional": [["Ga", 0.022, 0.0128, 0.4788], ["Ga", 0.2472, 0.229, 0.4668], ["Ga", 0.9788, 0.4996, 0.473], ["Ga", 0.2795, 0.7589, 0.4637], ["Ga", 0.4758, 0.9851, 0.4741], ["Ga", 0.7593, 0.2883, 0.4636], ["Ga", 0.5252, 0.5158, 0.4726], ["Ga", 0.7156, 0.7409, 0.4649], ["As", 0.1271, 0.3826, 0.4285], ["As", 0.3768, 0.1186, 0.4203], ["As", 0.1238, 0.8738, 0.4241], ["As", 0.3878, 0.6202, 0.4212], ["As", 0.6215, 0.3879, 0.4179], ["As", 0.8768, 0.1278, 0.4264], ["As", 0.6119, 0.882, 0.4214], ["As", 0.8712, 0.6329, 0.4236], ["Ga", 0.0005, 0.2526, 0.378], ["Ga", 0.2459, 0.9957, 0.3748], ["Ga", 0.0014, 0.7525, 0.3756], ["Ga", 0.2494, 0.4993, 0.3766], ["Ga", 0.4993, 0.2493, 0.3746], ["Ga", 0.7523, 0.0049, 0.3771], ["Ga", 0.5016, 0.7518, 0.3734], ["Ga", 0.7549, 0.5068, 0.3736], ["As", 0.125, 0.125, 0.3281], ["As", 0.375, 0.375, 0.3281], ["As", 0.125, 0.625, 0.3281], ["As", 0.375, 0.875, 0.3281], ["As", 0.625, 0.125, 0.3281], ["As", 0.875, 0.375, 0.3281], ["As", 0.625, 0.625, 0.3281], ["As", 0.875, 0.875, 0.3281], ["Ga", 0.0, 0.0, 0.2812], ["Ga", 0.25, 0.25, 0.2812], ["Ga", 0.0, 0.5, 0.2812], ["Ga", 0.25, 0.75, 0.2812], ["Ga", 0.5, 0.0, 0.2812], ["Ga", 0.75, 0.25, 0.2812], ["Ga", 0.5, 0.5, 0.2812], ["Ga", 0.75, 0.75, 0.2812], ["As", 0.125, 0.375, 0.2343], ["As", 0.375, 0.125, 0.2343], ["As", 0.125, 0.875, 0.2343], ["As", 0.375, 0.625, 0.2343], ["As", 0.625, 0.375, 0.2343], ["As", 0.875, 0.125, 0.2343], ["As", 0.625, 0.875, 0.2343], ["As", 0.875, 0.625, 0.2343], ["Ga", 0.0, 0.25, 0.1875], ["Ga", 0.25, 0.0, 0.1875], ["Ga", 0.0, 0.75, 0.1875], ["Ga", 0.25, 0.5, 0.1875], ["Ga", 0.5, 0.25, 0.1875], ["Ga", 0.75, 0.0, 0.1875], ["Ga", 0.5, 0.75, 0.1875], ["Ga", 0.75, 0.5, 0.1875], ["As", 0.125, 0.125, 0.1406], ["As", 0.375, 0.375, 0.1406], ["As", 0.125, 0.625, 0.1406], ["As", 0.375, 0.875, 0.1406], ["As", 0.625, 0.125, 0.1406], ["As", 0.875, 0.375, 0.1406], ["As", 0.625, 0.625, 0.1406], ["As", 0.875, 0.875, 0.1406], ["Ga", 0.0032, 0.999, 0.0919], ["Ga", 0.2445, 0.2528, 0.09], ["Ga", 0.9992, 0.494, 0.0922], ["Ga", 0.2527, 0.7475, 0.0965], ["Ga", 0.5005, 0.0032, 0.094], ["Ga", 0.7533, 0.2486, 0.0927], ["Ga", 0.5028, 0.4927, 0.0939], ["Ga", 0.7546, 0.747, 0.0937], ["As", 0.0994, 0.3594, 0.0411], ["As", 0.3827, 0.1259, 0.043], ["As", 0.1381, 0.8721, 0.0482], ["As", 0.3684, 0.6154, 0.0505], ["As", 0.629, 0.3713, 0.044], ["As", 0.8646, 0.1124, 0.0437], ["As", 0.6285, 0.8757, 0.0499], ["As", 0.8729, 0.6197, 0.0444], ["Ga", 0.9376, 0.2317, 0.9836], ["Ga", 0.2901, 0.9641, 0.0021], ["Ga", 0.0204, 0.7372, 0.0049], ["Ga", 0.2158, 0.5128, 0.0081], ["Ga", 0.5435, 0.2112, 0.9968], ["Ga", 0.7318, 0.996, 0.9946], ["Ga", 0.4963, 0.7481, 0.0115], ["Ga", 0.7163, 0.5278, 0.9968], ["O", 0.5113, 0.3498, 0.6072], ["Zr", 0.258, 0.3686, 0.6561], ["O", 0.0567, 0.1631, 0.9551], ["O", 0.6241, 0.6271, 0.4981], ["O", 0.241, 0.7671, 0.9011], ["O", 0.2669, 0.2657, 0.8962], ["O", 0.7774, 0.9833, 0.5891], ["O", 0.6089, 0.6548, 0.9814], ["Hf", 0.0342, 0.6433, 0.7869], ["O", 0.2204, 0.2341, 0.7083], ["O", 0.7758, 0.5711, 0.6663], ["Zr", 0.9409, 0.5148, 0.6824], ["O", 0.1544, 0.9689, 0.6844], ["O", 0.2764, 0.4765, 0.9526], ["O", 0.3537, 0.7456, 0.5966], ["Zr", 0.3936, 0.3804, 0.9168], ["O", 0.0109, 0.6682, 0.66], ["Zr", 0.1385, 0.0471, 0.7452], ["O", 0.6476, 0.042, 0.6691], ["O", 0.7935, 0.4122, 0.8578], ["O", 0.2533, 0.9979, 0.8616], ["O", 0.8901, 0.5823, 0.8228], ["O", 0.3711, 0.6745, 0.7053], ["O", 0.4219, 0.13, 0.6668], ["O", 0.9467, 0.831, 0.967], ["Hf", 0.1591, 0.3553, 0.8493], ["O", 0.7894, 0.92, 0.8531], ["O", 0.7447, 0.5118, 0.5767], ["O", 0.9882, 0.8025, 0.8152], ["Hf", 0.7437, 0.9067, 0.6473], ["O", 0.0848, 0.4635, 0.7949], ["Hf", 0.3749, 0.8944, 0.9103], ["O", 0.557, 0.0704, 0.5146], ["O", 0.4673, 0.5634, 0.9081], ["O", 0.7677, 0.9441, 0.9377], ["O", 0.7585, 0.0481, 0.7708], ["O", 0.5954, 0.1519, 0.5888], ["Zr", 0.2752, 0.0493, 0.6427], ["O", 0.404, 0.8493, 0.9765], ["O", 0.0679, 0.2122, 0.8571], ["O", 0.2107, 0.9123, 0.7872], ["O", 0.6836, 0.1697, 0.8673], ["O", 0.0893, 0.9056, 0.5232], ["O", 0.8184, 0.2808, 0.9474], ["O", 0.6534, 0.5451, 0.7543], ["O", 0.2647, 0.6781, 0.521], ["O", 0.2333, 0.2952, 0.7905], ["O", 0.8693, 0.3848, 0.4919], ["O", 0.4669, 0.0339, 0.8925], ["Hf", 0.0904, 0.3313, 0.7466], ["Hf", 0.1462, 0.8455, 0.8491], ["O", 0.0626, 0.3156, 0.5566], ["O", 0.0393, 0.9517, 0.8861], ["Hf", 0.9629, 0.9367, 0.5745], ["O", 0.1958, 0.6864, 0.8148], ["O", 0.2489, 0.2235, 0.6174], ["Hf", 0.6404, 0.4795, 0.6293], ["O", 0.5636, 0.5949, 0.6765], ["O", 0.3895, 0.833, 0.8408], ["Zr", 0.0071, 0.6436, 0.5899], ["Zr", 0.1415, 0.11, 0.9038], ["O", 0.6034, 0.6305, 0.8447], ["O", 0.276, 0.4919, 0.6074], ["Hf", 0.6184, 0.6551, 0.9136], ["O", 0.4454, 0.4159, 0.7809], ["Zr", 0.6392, 0.1589, 0.7961], ["Hf", 0.89, 0.5477, 0.8862], ["O", 0.3561, 0.882, 0.4964], ["O", 0.4535, 0.1765, 0.81], ["O", 0.5752, 0.9771, 0.8229], ["O", 0.5638, 0.8216, 0.8967], ["Hf", 0.8998, 0.845, 0.9059], ["Hf", 0.3791, 0.2524, 0.7527], ["O", 0.9305, 0.9229, 0.6417], ["Hf", 0.7189, 0.6851, 0.7162], ["O", 0.9597, 0.4759, 0.6165], ["O", 0.9905, 0.9374, 0.745], ["Hf", 0.4743, 0.7431, 0.6476], ["O", 0.7051, 0.7835, 0.7766], ["O", 0.7946, 0.6962, 0.9003], ["Zr", 0.6435, 0.0067, 0.8924], ["Hf", 0.4613, 0.5178, 0.838], ["O", 0.1039, 0.7952, 0.5931], ["Hf", 0.7286, 0.1003, 0.5438], ["O", 0.4477, 0.8824, 0.7623], ["O", 0.6208, 0.0924, 0.9668], ["O", 0.8939, 0.0296, 0.5203], ["O", 0.2584, 0.0036, 0.945], ["O", 0.3966, 0.393, 0.6986], ["O", 0.6341, 0.7939, 0.6124], ["Hf", 0.3685, 0.5776, 0.5638], ["Zr", 0.2936, 0.7573, 0.7624], ["O", 0.6528, 0.2714, 0.5118], ["Zr", 0.5012, 0.2638, 0.5444], ["O", 0.03, 0.1738, 0.7584], ["O", 0.3287, 0.0725, 0.7516], ["O", 0.7307, 0.5007, 0.9341], ["Hf", 0.6978, 0.69, 0.5613], ["O", 0.3949, 0.9077, 0.6642], ["O", 0.5348, 0.3105, 0.9477], ["O", 0.1219, 0.6269, 0.9768], ["O", 0.8656, 0.7391, 0.5843], ["O", 0.3269, 0.2349, 0.5241], ["O", 0.5985, 0.8244, 0.6938], ["Zr", 0.7958, 0.4567, 0.7841], ["Hf", 0.2441, 0.847, 0.5536], ["Zr", 0.5568, 0.7932, 0.8185], ["O", 0.4504, 0.4528, 0.5228], ["O", 0.0576, 0.4694, 0.8905], ["O", 0.1286, 0.7241, 0.7347], ["O", 0.7067, 0.3126, 0.7848], ["O", 0.5287, 0.6056, 0.5929], ["O", 0.0702, 0.0659, 0.5931], ["Hf", 0.5013, 0.9885, 0.7086], ["O", 0.2936, 0.0009, 0.5812], ["Hf", 0.6945, 0.3231, 0.9038], ["O", 0.6835, 0.3406, 0.6654], ["Zr", 0.0145, 0.8344, 0.6897], ["O", 0.5329, 0.3784, 0.8676], ["Hf", 0.5799, 0.2081, 0.6504], ["Zr", 0.838, 0.9036, 0.7881], ["Zr", 0.1766, 0.6023, 0.9118], ["O", 0.8189, 0.2346, 0.5707], ["O", 0.545, 0.1623, 0.7334], ["O", 0.8282, 0.8199, 0.7003], ["Zr", 0.8997, 0.3824, 0.5607], ["Hf", 0.1626, 0.1814, 0.5583], ["O", 0.2944, 0.4854, 0.8637], ["O", 0.1326, 0.1322, 0.4932], ["O", 0.9155, 0.396, 0.7364], ["O", 0.7408, 0.8114, 0.5181], ["Hf", 0.3869, 0.0096, 0.815], ["O", 0.1147, 0.4322, 0.689], ["O", 0.4376, 0.6484, 0.7862], ["O", 0.0238, 0.6935, 0.8917], ["O", 0.9941, 0.5532, 0.5314], ["Hf", 0.4733, 0.5367, 0.7317], ["O", 0.8923, 0.6233, 0.7399]]}, "definitions": "The barrier for holes is the channel's valence edge less the insulator's, and that for electrons is the insulator's conduction edge less the channel's. By our own rule, the glass's valence edge passes over one filled level for every 20 anions, which in oxides usually puts it 0.2 to 0.7 eV under the highest, and with nitrogen can put it further. Its conduction edge passes over up to as many empty levels that are spread over fewer than ten atoms.", "run_times": ["r²SCAN and HSE06 on the channel's crystal in our DFT code (8 atoms): 46 s on 16 vCPUs (Intel Xeon).", "melt, quench and vibrations of the glass with PET-MAD, 6 runs (99 atoms): 1,323 to 3,395 s each on 4 vCPUs (AMD EPYC, Intel Xeon).", "r²SCAN relaxation of the glass in our DFT code, 6 runs (99 atoms): 97 to 280 s each on 16 vCPUs (AMD EPYC, Intel Xeon).", "levels of the glass in our DFT code, once with HSE06 and twice with dielectric-dependent PBE0, 6 runs (99 atoms): 339 to 911 s each on 16 vCPUs (AMD EPYC, Intel Xeon).", "melt and quench of the insulator on the channel with PET-MAD, 10 runs (226 atoms): 552 to 1,544 s each on 16 vCPUs (AMD EPYC, Intel Xeon).", "r²SCAN relaxation of the stack in our DFT code, 10 runs (226 atoms): 315 to 813 s each on 16 vCPUs (AMD EPYC, Intel Xeon)."]}